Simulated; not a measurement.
{"formula": "Mo5Ge3", "space_group": "P6_3/mcm", "property": "relaxed structure and ground state", "method": {"name": "PBE", "program": "VASP 6.6.1", "in_general": "The crystal is relaxed with density functional theory in VASP, a plane-wave PAW code, using PBE, a GGA functional, with spin. DFT starts from a learned potential's guess (PET-MAD or PET-OMat) where that lies near the starting structure, and from the starting structure too where the guess goes far. A few collinear magnetic orders are tried wherever a moment survives, and the relaxation keeps the starting symmetry unless such an order lowers it. All this is at 0 K, for perfectly ordered crystals, without zero-point energy, spin–orbit coupling, a Hubbard U or long-range dispersion forces. VASP gives the energies, forces and stresses, and our own optimiser moves the atoms and the cell, with the stress corrected for the finite cutoff."}, "structure": {"cell": {"a": 7.455, "c": 5.143}, "sites": [["Mo", "4d", "1/3", "2/3", 0], ["Mo", "6g", 0.2311, 0, 0.25], ["Ge", "6g", 0.6058, 0, 0.25]], "relaxed_in": "PBE", "starting_structure": "a calculated one from the Materials Project", "before_relaxation": {"space_group": "P6_3/mcm", "cell": {"a": 7.478, "c": 5.129}, "sites": [["Mo", "4d", "1/3", "2/3", 0], ["Mo", "6g", 0.2328, 0, 0.25], ["Ge", "6g", 0.6074, 0, 0.25]]}}, "values": {"volume_Å3_per_atom": 15.47, "density_g_per_cm3": 9.36, "formation_energy_eV_per_atom": -0.006, "band_gap_eV": 0.0, "magnetic_order": "none"}, "notes_on_the_results": {"notes": ["Relaxed Mo₅Ge₃: space group P6_3/mcm, 16 atoms in the primitive cell, 15.47 Å³ per atom, 9.36 g/cm³", "Neighbours: Mo1 has 8 Mo (2 at 2.57 and 6 at 3.21 Å) and 6 Ge at 2.63 Å. Mo2 has 5 Ge (2 at 2.56, 1 at 2.79 and 2 at 2.84 Å) and 10 Mo (2 at 2.98, 4 at 3.10 and 4 at 3.21 Å). Ge has 9 Mo at 2.56 to 2.84 Å and 2 Ge at 3.02 Å.", "Formation energy: −0.006 eV per atom, from bcc Mo (space group Im-3m) and Ge (space group Fd-3m).", "Magnetism: no moments. No lower state came from starting with parallel or opposed spins.", "Band gap (PBE): none, so it is a metal. The density of states at the Fermi level, averaged over about 0.1 eV, is 0.95 per eV per atom."]}, "run_times": {"this_calculation": ["The learned potential PET-MAD, first guess at the structure, which DFT may not use (16 atoms): 16 s on 4 vCPUs (Intel Xeon).", "VASP, PBE single point, 10 runs (16 atoms): from 50 s (150 k-points, light settings) to 5.4 min (150 k-points, spin-polarised, light settings) on 32 vCPUs, summing to 25 min.", "The learned potential PET-OMat, finite-difference Hessian to precondition DFT's relaxation, 2 runs (16 atoms): 8 to 9 s each on 4 vCPUs.", "VASP, PBE relaxation, 2 runs (16 atoms): 2.4 min (96 k-points, 3 steps) and 2.8 min (216 k-points, 2 steps) on 32 vCPUs (AMD EPYC).", "VASP, PBE single point with band energies (16 atoms, 216 k-points, bands at 68 k-points): 4.2 min on 32 vCPUs (AMD EPYC).", "Together these used 18 vCPU-hours."]}}